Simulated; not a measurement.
{"formula": "Rb2Ga2Sb2Se", "space_group": "C2/m", "property": "Mössbauer parameters", "of": {"nucleus": "121Sb"}, "method": {"name": "r²SCAN+rVV10", "program": "dft", "known_error": "In our tests its isomer shifts missed 16 measured ones by 0.5 mm/s on average, and its quadrupole couplings missed 83 measured ones of various elements, three of them Sb's, by 10% in the median."}, "notes": ["The parameters are for atoms at rest. Velocities are for the γ ray of 37.13 keV. The coupling is eQVzz, for the ground level's tabulated quadrupole moment Q of −543 mb (Stone, IAEA, INDC(NDS)-0833, 2021).", "The isomer shift is against InSb, from the density at the nucleus by a straight line that is fitted to the measured shifts of 16 sites. In our tests that line put InSb itself at +0.47 mm/s, and not at zero. How well it ranks similar crystals hasn't been tested.", "Spin–orbit coupling is left out, which can move the gradients at and beside Sb. In our tests it moved some heavy elements' by next to nothing, and Bi's in Bi₂Se₃ by over half."], "caution": "The crystal's structure or ground state is in some doubt; see the notes after the results.", "values": {"sites": {"Sb": {"isomer_shift_mm_per_s": -0.02, "quadrupole_coupling_mm_per_s": 4.52, "Vzz_1e21_V_per_m2": -10.3, "asymmetry": 0.47, "Vzz_axis": "at 58° to its shortest bond (to Ga)"}}}, "structure": {"cell": {"a": 14.365, "b": 4.346, "c": 8.73, "beta": 122.19}, "sites": [["Rb", "4i", 0.4394, 0, 0.6717], ["Ga", "4i", 0.1888, 0, 0.0629], ["Sb", "4i", 0.1941, 0, 0.7532], ["Se", "2a", 0, 0, 0]], "relaxed_in": "r²SCAN+rVV10", "starting_structure": "a calculated one from the Alexandria database"}, "ground_state": {"method": "r²SCAN+rVV10", "program": "dft", "energy_above_hull_meV_per_atom": 58, "magnetic_order": "none"}, "notes_on_the_results": {"notes": ["By Löwdin's projections, Sb's valence shell holds 1.59 s and 3.74 p electrons, of which the p orbital along the axis of Vzz holds 1.36 electrons, and the two across it 1.19 each on average. These counts move charge from anions to cations, so they compare only between sites with like neighbours, and to about 0.03 electron. In our tests an imbalance of under 0.2 electron followed the gradient poorly. In a few test crystals an s electron was worth about −19 mm/s of shift, and a p electron +1.", "The remaining notes are on the crystal's structure and ground state.", "In r²SCAN+rVV10, a gap as narrow as this crystal's is often half the real one, or less."]}, "run_times": {"this_property": ["r²SCAN+rVV10 single point with electric field gradients (7 atoms, 189 k-points): 23 s on 4 vCPUs (Intel Xeon).", "r²SCAN+rVV10 single point (7 atoms, 189 k-points): 27 s on 4 vCPUs (Intel Xeon).", "Together these used 3.3 vCPU-minutes."]}}